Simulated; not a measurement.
{"formula": "Zr4PdAl", "space_group": "I422", "property": "plasma frequency and Fermi velocity", "method": {"name": "r²SCAN", "program": "The DFT code and BoltzTraP2 26.3.1", "known_error": "In our tests on 28 metals, its plasma frequencies missed the measured ones by 13% in the median and were mostly too high, most of all in the magnets Fe and FeSn, at 1.7 and 2.6 times the measured."}, "notes": ["BoltzTraP2 interpolated the bands from 1060 irreducible k-points. The sums over the Fermi surface are at 300 K, without spin–orbit coupling. The plasma frequency is Drude's, unscreened. All electrons are taken to have one mean free path λ, which isn't calculated. Correlations that make electrons heavier are left out."], "structure": {"cell": {"a": 6.872, "c": 5.205}, "sites": [["Zr", "8j", 0.3459, 0.8459, 0.25], ["Pd", "2a", 0, 0, 0], ["Al", "2b", 0, 0, 0.5]], "relaxed_in": "r²SCAN", "starting_structure": "a calculated one from the Alexandria database"}, "values": {"plasma_frequency_eV": 2.46, "rms_fermi_velocity_1e5_m_per_s": 2.04, "resistivity_times_mean_free_path_1e-16_ohm_m2": 19.5, "lowest_plasma_frequency_eV": 2.03, "highest_plasma_frequency_eV": 3.14, "resistivity_times_mean_free_path_along_best_axis_1e-16_ohm_m2": 13.9, "resistivity_times_mean_free_path_along_worst_axis_1e-16_ohm_m2": 24.4}, "ground_state": {"method": "r²SCAN", "program": "dft", "energy_above_hull_meV_per_atom": 37, "magnetic_order": "none"}, "notes_on_the_results": {"notes": ["The plasma frequency is 2.03 eV in the ab plane and 3.14 along c, with a root mean square of 2.46. On their own k-mesh, these sums have 1.14 states per eV and atom at the Fermi level.", "The resistivity times λ is 24.4 × 10⁻¹⁶ Ω m² in the ab plane and 13.9 along c, with a harmonic mean of 19.5."]}, "run_times": {"this_property": ["r²SCAN single point with band energies, 2 runs (6 atoms, 360 k-points): 16 s (bands at 75 k-points) and 22 s (bands at 196 k-points) on 4 vCPUs (AMD EPYC).", "r²SCAN single point with band energies, 5 runs (6 atoms, 360 k-points): from 13 s (bands at 320 k-points) to 20 s (bands at 1,060 k-points) on 16 vCPUs (AMD EPYC), summing to 77 s.", "BoltzTraP2, band interpolation and Boltzmann transport, 4 runs (6 atoms, 6 bands): from 5 s (196 irreducible k-points) to 12 s (1,060 irreducible k-points) on 4 vCPUs (AMD EPYC), summing to 30 s.", "Together these used 25 vCPU-minutes."]}}